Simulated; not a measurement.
{"formula": "Y6SnS5", "space_group": "C2/m", "property": "band gap", "method": {"name": "HSE06, without phonons or spin–orbit coupling, but for the values that name the coupling", "program": "dft", "known_error": "In our tests HSE06 closed several narrow gaps, of up to 0.3 eV, and an optical one of 0.75 eV. A zero can also be false where the real crystal has a lower symmetry."}, "notes": ["The calculation keeps the crystal's symmetry, so it could miss a gap that needs orbitals or charges to order, or atoms to pair."], "values": {"band_gap_eV": 0.0, "band_gap_with_spin_orbit_eV": 0.0}, "structure": {"cell": {"a": 6.935, "b": 12.001, "c": 6.934, "beta": 109.5}, "sites": [["Y", "4i", 0.2589, 0, 0.7418], ["Y", "8j", 0.2408, 0.328, 0.7408], ["Sn", "2a", 0, 0, 0], ["S", "2d", 0, 0.5, 0.5], ["S", "4g", 0, 0.3327, 0], ["S", "4h", 0, 0.1632, 0.5]], "relaxed_in": "r²SCAN", "starting_structure": "a calculated one from the Alexandria database"}, "ground_state": {"method": "r²SCAN", "program": "dft", "energy_above_hull_meV_per_atom": 41, "band_gap_eV": 0.0, "band_gap_with_spin_orbit_eV": 0.0, "magnetic_order": "none"}, "notes_on_the_results": {"notes": ["When HSE06 is made self-consistent with spin–orbit coupling, there is still no gap."]}, "run_times": {"this_property": ["HSE06 single point with band energies (12 atoms, 63 k-points, bands at 11 k-points): 15 s on 16 vCPUs (AMD EPYC).", "r²SCAN+SOC single point with band energies (12 atoms, 96 k-points, with a search for the band edges over many further k-points): 50 s on 16 vCPUs (AMD EPYC).", "HSE06+SOC single point with band energies (12 atoms, 63 k-points, bands at 3 k-points): 4.9 min on 32 vCPUs (Intel Xeon).", "Together these used 2.9 vCPU-hours."]}}